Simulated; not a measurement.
{"formula": "K2Ca2AsP", "space_group": "P4mm", "property": "relaxed structure and formation energy", "method": {"name": "r²SCAN+rVV10", "program": "dft"}, "notes": ["A learned potential took the relaxation's first steps, and DFT finished it. No distortion of lower symmetry was looked for, except any that an order of spins or orbitals brings, so the crystal may be unstable against one.", "The hull is built from a list of measured and predicted phases of these elements, in the same method. Most of those were relaxed by a learned potential and then loosely by DFT, which in a few left the potential's cell as it was.", "A label such as K1 counts that element's sites, in the structure's order.", "The formation energy is relative to bcc K, fcc Ca, grey As and black P (measured enthalpies usually start from red P or else from white P, which lies higher).", "Our list of phases has no other structure of this formula, so none was compared.", "The gap in r²SCAN+rVV10 is typically 20 to 30% too narrow, by our tests."], "values": {"formation_energy_eV_per_atom": -1.001, "energy_above_hull_meV_per_atom": 1, "cohesive_energy_eV_per_atom": 3.15, "band_gap_eV": 2.06, "gap_is_direct": false, "least_direct_gap_eV": 2.18, "density_g_per_cm3": 2.3, "volume_Å3_per_atom": 31.78, "magnetic_order": "none", "dimensions_of_bonding": 3, "is_polar": true, "nearest_neighbours_Å": {"Ca–P": 2.87, "Ca–As": 2.93, "K–As": 3.25, "K–P": 3.26}, "neighbours": {"K1": "1 As at 3.25 Å, 4 Ca at 3.76 Å and 4 P at 3.82 Å", "K2": "1 P at 3.26 Å, 4 As at 3.82 Å and 4 Ca at 3.83 Å", "Ca": "2 P at 2.87 Å and 2 As at 2.93 Å [CaP₂As₂ tetrahedron, angles 104 to 122°]", "As": "4 Ca at 2.93 Å and 5 K (1 at 3.25 and 4 at 3.82 Å)", "P": "4 Ca at 2.87 Å and 5 K (1 at 3.26 and 4 at 3.82 Å)"}, "shortest_distances_of_other_pairs_Å": {"Ca–Ca": 3.56}, "lowest_mixture_of_other_formulas": [{"formula": "KCaAs", "space_group": "P4/nmm", "share_of_atoms": 0.5, "formation_energy_eV_per_atom": -1.036, "structure_is_by_analogy": true}, {"formula": "KCaP", "space_group": "P4/nmm", "share_of_atoms": 0.5, "formation_energy_eV_per_atom": -0.969, "structure_is_by_analogy": true}], "energy_above_that_mixture_meV_per_atom": 1}, "structure": {"cell": {"a": 5.028, "c": 7.541}, "sites": [["K", "1a", 0, 0, 0], ["K", "1b", 0.5, 0.5, 0.2468], ["Ca", "2c", 0.5, 0, 0.6295], ["As", "1a", 0, 0, 0.4303], ["P", "1b", 0.5, 0.5, 0.8143]], "relaxed_in": "r²SCAN+rVV10", "before_relaxation": {"source": "a calculated one from the Open Quantum Materials Database", "space_group": "P4mm", "cell": {"a": 5.073, "c": 7.624}, "sites": [["K", "1a", 0, 0, 0], ["K", "1b", 0.5, 0.5, 0.2453], ["Ca", "2c", 0.5, 0, 0.6296], ["As", "1a", 0, 0, 0.4304], ["P", "1b", 0.5, 0.5, 0.8112]]}}, "notes_on_the_results": {"notes": ["Through its 2 As and 2 P, Ca shares edges with 4 Ca, and corners with 4 Ca (Ca–As/P–Ca 118 to 122°). That count leaves out K.", "The strongest bonds, judged by their lengths, form layers, but the longer bonds between those, of which the shortest is K–As at 3.82 Å, add up to enough for the network to count as three-dimensional.", "No moments survive from a start with parallel spins.", "The band gap is indirect, from M to Γ. The least direct gap lies at Γ."], "on_the_method": {"known_error": "On compounds with a large volume per atom in our tests, it missed measured formation enthalpies by 0.06 eV per atom and volumes by 1.7% on average. Its competing phases and elements may have used any of our builds. Put on one zero, their energies agreed within 0.13 meV per atom in nine of ten, but about one magnetic run in fifty ended in another state."}}, "run_times": {"relaxation_and_ground_state": ["The learned potential PET-MAD, first guess at the structure, which DFT may not use (6 atoms): 10 s on 4 vCPUs (AMD EPYC).", "r²SCAN+rVV10 single point, 2 runs (6 atoms): 8 s (75 k-points, spin-polarised) and 9 s (192 k-points) on 4 vCPUs (Intel Xeon).", "r²SCAN+rVV10 relaxation (6 atoms, 75 k-points, 5 steps): 11 s on 4 vCPUs (Intel Xeon).", "r²SCAN+rVV10 single point with band energies, 2 runs (6 atoms, 75 k-points): 9 s (bands at 6 k-points) and 12 s (bands at 39 k-points) on 4 vCPUs (Intel Xeon).", "Together these used 3.9 vCPU-minutes."]}}